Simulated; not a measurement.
{"formula": "Li3Sr2NbN4", "space_group": "Pnnm", "property": "surface energy and band edges", "of": {"face": "(0 1 1)", "termination": "Li, with Li at 0.15 Å and N at 0.76 Å beneath it as cut"}, "method": {"name": "r²SCAN on a slab, with HSE06 for the band edges that are marked so", "program": "dft", "known_error": "In our tests on ten faces, ionisation energies were on average 0.4 eV off in HSE06 and 0.8 in r²SCAN, and up to 1.1 and 1.7 too low (MgO), and seven faces' affinities 0.3 and 0.4 eV off on average, and up to 0.9 and 1.2; the surface energy is untested."}, "notes": ["The band edges are the crystal's own, and leave out the face's states in the gap.", "The cut breaks 8.1 Li–N (2.05 to 2.17 Å) and 8.1 Sr–N (2.60 to 2.81 Å) bonds per nm², for the two new faces together.", "The slab is bare and stoichiometric. A learned potential (PET-OMat) chose its cut and starting positions, from which r²SCAN relaxed it, with its middle held. A reconstruction may have been missed.", "The remaining notes are on the crystal's structure and ground state.", "The gap in r²SCAN is typically 20 to 30% too narrow, by our tests."], "caution": "Some of these results are doubtful; see the notes after them.", "structure": {"cell": {"a": 8.688, "b": 8.96, "c": 6.982}, "sites": [["Li", "4g", 0.2036, 0.4208, 0], ["Li", "8h", 0.0198, 0.3658, 0.2397], ["Sr", "4e", 0, 0, 0.2602], ["Sr", "4g", 0.2403, 0.7518, 0], ["Nb", "4g", 0.2864, 0.1368, 0], ["N", "4g", 0.0743, 0.2211, 0], ["N", "4g", 0.4538, 0.2822, 0], ["N", "8h", 0.1975, 0.5189, 0.2649]], "relaxed_in": "r²SCAN", "starting_structure": "a calculated one from the Materials Project", "slab": {"atoms": 120, "thickness_A": 16.5, "surface_cell": {"a": 8.69, "b": 11.36, "gamma": 90.0}}}, "values": {"surface_energy_J_per_m2": 0.61, "ionisation_energy_eV": 3.02, "electron_affinity_eV": 0.48, "ionisation_energy_hse06_eV": 3.39, "electron_affinity_hse06_eV": 0.25, "gap_at_face_eV": 2.04, "empty_surface_states_below_conduction_bottom_eV": 0.5, "tensile_surface_stress_averaged_over_directions_N_per_m": 0.9, "outer_atoms_move_out_from_slab_middle_A": {"Li": -0.19}}, "ground_state": {"method": "r²SCAN", "program": "dft", "energy_above_hull_meV_per_atom": 0, "magnetic_order": "none"}, "notes_on_the_results": {"notes": ["The lowest of the face's empty states lies only 0.98 eV under the vacuum level, and so may reach well outside the face."]}, "run_times": {"this_property": ["The learned potential PET-OMat, first guess at the structure, which DFT may not use (40 atoms): 9 s on 4 vCPUs (Intel Xeon).", "The learned potential PET-OMat, screening and relaxations of candidate slabs, 4 runs: from 2.4 min (at most 128 atoms, 1 face) to 14 min (at most 128 atoms, 12 faces) on 16 vCPUs (AMD EPYC), summing to 24 min.", "r²SCAN relaxation in a fixed cell, 8 runs (cell with vacuum): from 45 s (80 atoms, 4 k-points, 7 steps) to 3.4 min (120 atoms, 12 k-points, 8 steps) on 16 vCPUs (Intel Xeon), summing to 12 min.", "r²SCAN single point, 14 runs: from 21 s (80 atoms, 9 k-points, cell with vacuum) to 2.5 min (120 atoms, 20 k-points, cell with vacuum) on 16 vCPUs, summing to 14 min.", "r²SCAN single point, 2 runs (40 atoms): 51 s (36 k-points) and 53 s (30 k-points) on 4 vCPUs (Intel Xeon).", "r²SCAN single point with band energies, 4 runs (120 atoms, cell with vacuum): from 2.2 min (6 k-points, bands at 14 k-points) to 5.6 min (20 k-points, bands at 16 k-points) on 16 vCPUs (Intel Xeon), summing to 13 min.", "r²SCAN single point with band energies, 2 runs (40 atoms, bands at 1 k-point): 41 s (16 k-points) and 62 s (3×3×3 k-mesh) on 4 vCPUs (Intel Xeon).", "HSE06 single point with band energies (40 atoms, 16 k-points, bands at 2 k-points): 37 s on 32 vCPUs (AMD EPYC).", "HSE06 single point, 4 runs (80 atoms, cell with vacuum): from 2.5 min (4 k-points) to 3.8 min (6 k-points) on 16 vCPUs (Intel Xeon), summing to 12 min.", "Together these used 21 vCPU-hours.", "These runs were for 4 cuts of its faces together."]}}